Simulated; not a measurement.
{"series": "Responses to fields and strains: GaN with 12 Sr on cation sites and 12 X on cation sites, in a cell of 48 formula units, stress-free", "what_changes": "the element X", "about": "These values are gathered from the members' own records, and the series may have further members that aren't given here. A pair of members is compared in the methods that have both. The methods disagree on it if two put it in opposite orders, each by more than any stated margin, and it's otherwise too close to tell if one is within that margin. Signs are counted likewise. A percentage is null where the mean size is within the margin. Agreement between methods doesn't show that they're right.", "quantities": [{"quantity": "the wurtzite phase's static permittivity along c", "methods_and_checks": ["DFT, for one domain at 0 K, from structures that the learned potential PET-MAD proposed. Each functional has its own relaxations. Against measurements, the static permittivity of stress-free cells in r²SCAN+rVV10 had errors of +0 to +1% (2 values) in GaN."], "members": [{"member": "Ti", "r²SCAN+rVV10": 15.35, "r²SCAN": 15.37, "PBEsol": 16.24, "LDA": 15.91, "HSE06": 14.89}, {"member": "Zr", "r²SCAN+rVV10": 17.87, "r²SCAN": 17.97, "PBEsol": 19.41, "LDA": 18.68, "HSE06": 17.24}, {"member": "Hf", "r²SCAN+rVV10": 15.63, "r²SCAN": 15.24, "PBEsol": 16.08, "LDA": 16.18, "HSE06": 14.78}, {"member": "Si", "r²SCAN+rVV10": 15.24, "r²SCAN": 18.89, "PBEsol": 15.74, "LDA": 15.15, "HSE06": 16.03}, {"member": "Ge", "note": "Its own record lists a doubt. In r²SCAN+rVV10, r²SCAN and LDA the wurtzite phase's gap is under 0.6 eV, where a functional's error in the gap can weigh heavily on the responses.", "r²SCAN+rVV10": 13.87, "r²SCAN": 14.05, "LDA": 14.22, "HSE06": 13.4}, {"member": "Sn", "note": "No value in r²SCAN+rVV10. Its gap is under 0.3 eV, so no response was calculated.", "HSE06": 13.92}], "agreement": {"margin": 0.05, "all methods": {"on_each_member's_sign": {"agree": 5, "disagree": 0}, "on_each_pair's_order": {"agree": 6, "disagree": 4}}, "r²SCAN+rVV10 against HSE06": {"on_each_member's_sign": {"agree": 5, "disagree": 0}, "on_each_pair's_order": {"agree": 7, "disagree": 3}, "mean_difference": 0.324, "mean_absolute_difference_as_percent_of_the_mean_size": 4.2, "mean_absolute_difference_in_changes_between_members_as_percent_of_their_mean_size": 38.6}, "r²SCAN against HSE06": {"on_each_member's_sign": {"agree": 5, "disagree": 0}, "on_each_pair's_order": {"agree": 9, "disagree": 1}, "mean_difference": 1.04, "mean_absolute_difference_as_percent_of_the_mean_size": 6.8, "mean_absolute_difference_in_changes_between_members_as_percent_of_their_mean_size": 56.6}, "LDA against HSE06": {"on_each_member's_sign": {"agree": 5, "disagree": 0}, "on_each_pair's_order": {"agree": 7, "disagree": 3}, "mean_difference": 0.76, "mean_absolute_difference_as_percent_of_the_mean_size": 7.3, "mean_absolute_difference_in_changes_between_members_as_percent_of_their_mean_size": 58.5}, "PBEsol against HSE06": {"on_each_member's_sign": {"agree": 4, "disagree": 0}, "on_each_pair's_order": {"agree": 4, "disagree": 2}, "mean_difference": 1.13, "mean_absolute_difference_as_percent_of_the_mean_size": 8.1, "mean_absolute_difference_in_changes_between_members_as_percent_of_their_mean_size": 87.2}}}, {"quantity": "the wurtzite phase's e33, in C/m²", "methods_and_checks": ["DFT, for one domain at 0 K, from structures that the learned potential PET-MAD proposed. Each functional has its own relaxations. This quantity wasn't checked against measurements in GaN."], "members": [{"member": "Ti", "r²SCAN+rVV10": 1.17, "r²SCAN": 1.09, "PBEsol": 1.22, "LDA": 1.33, "HSE06": 1.08}, {"member": "Zr", "r²SCAN+rVV10": 1.61, "r²SCAN": 1.63, "PBEsol": 1.9, "LDA": 1.84, "HSE06": 1.77}, {"member": "Hf", "r²SCAN+rVV10": 1.71, "r²SCAN": 1.51, "PBEsol": 1.63, "LDA": 1.82, "HSE06": 1.52}, {"member": "Si", "r²SCAN+rVV10": 0.36, "r²SCAN": -0.5, "PBEsol": 0.59, "LDA": 0.65, "HSE06": -0.09}, {"member": "Ge", "note": "Its own record lists a doubt. In r²SCAN+rVV10, r²SCAN and LDA the wurtzite phase's gap is under 0.6 eV, where a functional's error in the gap can weigh heavily on the responses.", "r²SCAN+rVV10": 0.86, "r²SCAN": 0.77, "LDA": 0.91, "HSE06": 0.82}, {"member": "Sn", "note": "No value in r²SCAN+rVV10. Its gap is under 0.3 eV, so no response was calculated.", "HSE06": 1.04}], "agreement": {"margin": 0.015, "all methods": {"on_each_member's_sign": {"agree": 4, "disagree": 1}, "on_each_pair's_order": {"agree": 9, "disagree": 1}}, "r²SCAN+rVV10 against HSE06": {"on_each_member's_sign": {"agree": 4, "disagree": 1}, "on_each_pair's_order": {"agree": 9, "disagree": 1}, "mean_difference": 0.122, "mean_absolute_difference_as_percent_of_the_mean_size": 17.6, "mean_absolute_difference_in_changes_between_members_as_percent_of_their_mean_size": 31.0}, "r²SCAN against HSE06": {"on_each_member's_sign": {"agree": 5, "disagree": 0}, "on_each_pair's_order": {"agree": 10, "disagree": 0}, "mean_difference": -0.12, "mean_absolute_difference_as_percent_of_the_mean_size": 11.7, "mean_absolute_difference_in_changes_between_members_as_percent_of_their_mean_size": 21.9}, "LDA against HSE06": {"on_each_member's_sign": {"agree": 4, "disagree": 1}, "on_each_pair's_order": {"agree": 10, "disagree": 0}, "mean_difference": 0.29, "mean_absolute_difference_as_percent_of_the_mean_size": 27.5, "mean_absolute_difference_in_changes_between_members_as_percent_of_their_mean_size": 35.1}, "PBEsol against HSE06": {"on_each_member's_sign": {"agree": 3, "disagree": 1}, "on_each_pair's_order": {"agree": 6, "disagree": 0}, "mean_difference": 0.265, "mean_absolute_difference_as_percent_of_the_mean_size": 23.8, "mean_absolute_difference_in_changes_between_members_as_percent_of_their_mean_size": 28.6}}}, {"quantity": "the wurtzite phase's d33 with its plane clamped, in pm/V", "methods_and_checks": ["DFT, for one domain at 0 K, from structures that the learned potential PET-MAD proposed. Each functional has its own relaxations. This quantity wasn't checked against measurements in GaN."], "members": [{"member": "Ti", "r²SCAN+rVV10": 5.88, "r²SCAN": 5.52, "PBEsol": 6.51, "LDA": 6.74, "HSE06": 5.36}, {"member": "Zr", "r²SCAN+rVV10": 10.89, "r²SCAN": 11.06, "PBEsol": 13.15, "LDA": 11.87, "HSE06": 11.57}, {"member": "Hf", "note": "Its own record lists a doubt. The wurtzite phase's softest strain has a modulus of 4 GPa in r²SCAN+rVV10, 32 GPa in r²SCAN, 32 GPa in PBEsol, 28 GPa in LDA and 38 GPa in HSE06, so the constants d that involve it are uncertain.", "r²SCAN+rVV10": 12.35, "r²SCAN": 9.39, "PBEsol": 10.55, "LDA": 11.75, "HSE06": 9.24}, {"member": "Si", "r²SCAN+rVV10": 1.41, "r²SCAN": -2.24, "PBEsol": 2.45, "LDA": 2.52, "HSE06": -0.43}, {"member": "Ge", "note": "Its own record lists a doubt. In r²SCAN+rVV10, r²SCAN and LDA the wurtzite phase's gap is under 0.6 eV, where a functional's error in the gap can weigh heavily on the responses.", "r²SCAN+rVV10": 3.8, "r²SCAN": 3.44, "LDA": 3.98, "HSE06": 3.54}, {"member": "Sn", "note": "No value in r²SCAN+rVV10. Its gap is under 0.3 eV, so no response was calculated.", "HSE06": 5.21}], "agreement": {"margin": 0.05, "all methods": {"on_each_member's_sign": {"agree": 4, "disagree": 1}, "on_each_pair's_order": {"agree": 9, "disagree": 1}}, "r²SCAN+rVV10 against HSE06": {"on_each_member's_sign": {"agree": 4, "disagree": 1}, "on_each_pair's_order": {"agree": 9, "disagree": 1}, "mean_difference": 1.01, "mean_absolute_difference_as_percent_of_the_mean_size": 21.3, "mean_absolute_difference_in_changes_between_members_as_percent_of_their_mean_size": 30.8}, "r²SCAN against HSE06": {"on_each_member's_sign": {"agree": 5, "disagree": 0}, "on_each_pair's_order": {"agree": 10, "disagree": 0}, "mean_difference": -0.422, "mean_absolute_difference_as_percent_of_the_mean_size": 9.1, "mean_absolute_difference_in_changes_between_members_as_percent_of_their_mean_size": 15.5}, "LDA against HSE06": {"on_each_member's_sign": {"agree": 4, "disagree": 1}, "on_each_pair's_order": {"agree": 10, "disagree": 0}, "mean_difference": 1.52, "mean_absolute_difference_as_percent_of_the_mean_size": 25.1, "mean_absolute_difference_in_changes_between_members_as_percent_of_their_mean_size": 24.8}, "PBEsol against HSE06": {"on_each_member's_sign": {"agree": 3, "disagree": 1}, "on_each_pair's_order": {"agree": 6, "disagree": 0}, "mean_difference": 1.73, "mean_absolute_difference_as_percent_of_the_mean_size": 26.0, "mean_absolute_difference_in_changes_between_members_as_percent_of_their_mean_size": 13.7}}}, {"quantity": "the wurtzite phase's thickness coupling kt², in %", "methods_and_checks": ["DFT, for one domain at 0 K, from structures that the learned potential PET-MAD proposed. Each functional has its own relaxations. This quantity wasn't checked against measurements in GaN."], "members": [{"member": "Ti", "r²SCAN+rVV10": 4.8, "r²SCAN": 4.2, "PBEsol": 5.2, "LDA": 6.0, "HSE06": 4.2}, {"member": "Zr", "r²SCAN+rVV10": 10.0, "r²SCAN": 10.2, "PBEsol": 12.7, "LDA": 11.7, "HSE06": 11.8}, {"member": "Hf", "r²SCAN+rVV10": 13.2, "r²SCAN": 9.5, "PBEsol": 10.8, "LDA": 13.0, "HSE06": 9.7}, {"member": "Si", "r²SCAN+rVV10": 0.4, "r²SCAN": 0.7, "PBEsol": 1.0, "LDA": 1.2, "HSE06": 0.0}, {"member": "Ge", "note": "Its own record lists a doubt. In r²SCAN+rVV10, r²SCAN and LDA the wurtzite phase's gap is under 0.6 eV, where a functional's error in the gap can weigh heavily on the responses.", "r²SCAN+rVV10": 2.6, "r²SCAN": 2.1, "LDA": 2.8, "HSE06": 2.4}, {"member": "Sn", "note": "No value in r²SCAN+rVV10. Its gap is under 0.3 eV, so no response was calculated.", "HSE06": 4.2}], "agreement": {"margin": 0.15, "all methods": {"on_each_member's_sign": {"agree": 4, "disagree": 0, "too_close_to_tell": 1}, "on_each_pair's_order": {"agree": 9, "disagree": 1}}, "r²SCAN+rVV10 against HSE06": {"on_each_member's_sign": {"agree": 4, "disagree": 0, "too_close_to_tell": 1}, "on_each_pair's_order": {"agree": 9, "disagree": 1}, "mean_difference": 0.58, "mean_absolute_difference_as_percent_of_the_mean_size": 23.1, "mean_absolute_difference_in_changes_between_members_as_percent_of_their_mean_size": 35.6}, "r²SCAN against HSE06": {"on_each_member's_sign": {"agree": 4, "disagree": 0, "too_close_to_tell": 1}, "on_each_pair's_order": {"agree": 10, "disagree": 0}, "mean_difference": -0.28, "mean_absolute_difference_as_percent_of_the_mean_size": 10.0, "mean_absolute_difference_in_changes_between_members_as_percent_of_their_mean_size": 15.9}, "LDA against HSE06": {"on_each_member's_sign": {"agree": 4, "disagree": 0, "too_close_to_tell": 1}, "on_each_pair's_order": {"agree": 9, "disagree": 1}, "mean_difference": 1.32, "mean_absolute_difference_as_percent_of_the_mean_size": 24.2, "mean_absolute_difference_in_changes_between_members_as_percent_of_their_mean_size": 26.5}, "PBEsol against HSE06": {"on_each_member's_sign": {"agree": 3, "disagree": 0, "too_close_to_tell": 1}, "on_each_pair's_order": {"agree": 6, "disagree": 0}, "mean_difference": 1.0, "mean_absolute_difference_as_percent_of_the_mean_size": 15.6, "mean_absolute_difference_in_changes_between_members_as_percent_of_their_mean_size": 1.5}}}, {"quantity": "the wurtzite phase's C33, in GPa", "methods_and_checks": ["DFT, for one domain at 0 K, from structures that the learned potential PET-MAD proposed. Each functional has its own relaxations. Against measurements, the stiffness of stress-free cells in r²SCAN+rVV10 had errors of −2 to +5% (5 values) in GaN."], "members": [{"member": "Ti", "r²SCAN+rVV10": 198.0, "r²SCAN": 197.0, "PBEsol": 187.0, "LDA": 197.0, "HSE06": 201.0}, {"member": "Zr", "r²SCAN+rVV10": 147.0, "r²SCAN": 147.0, "PBEsol": 144.0, "LDA": 155.0, "HSE06": 153.0}, {"member": "Hf", "r²SCAN+rVV10": 138.0, "r²SCAN": 161.0, "PBEsol": 154.0, "LDA": 155.0, "HSE06": 165.0}, {"member": "Si", "r²SCAN+rVV10": 254.0, "r²SCAN": 225.0, "PBEsol": 241.0, "LDA": 257.0, "HSE06": 216.0}, {"member": "Ge", "note": "Its own record lists a doubt. In r²SCAN+rVV10, r²SCAN and LDA the wurtzite phase's gap is under 0.6 eV, where a functional's error in the gap can weigh heavily on the responses.", "r²SCAN+rVV10": 227.0, "r²SCAN": 225.0, "LDA": 228.0, "HSE06": 231.0}, {"member": "Sn", "note": "No value in r²SCAN+rVV10. Its gap is under 0.3 eV, so no response was calculated.", "HSE06": 199.0}], "agreement": {"margin": 1.5, "all methods": {"on_each_member's_sign": {"agree": 5, "disagree": 0}, "on_each_pair's_order": {"agree": 8, "disagree": 2}}, "r²SCAN+rVV10 against HSE06": {"on_each_member's_sign": {"agree": 5, "disagree": 0}, "on_each_pair's_order": {"agree": 8, "disagree": 2}, "mean_difference": -0.4, "mean_absolute_difference_as_percent_of_the_mean_size": 8.1, "mean_absolute_difference_in_changes_between_members_as_percent_of_their_mean_size": 64.3}, "r²SCAN against HSE06": {"on_each_member's_sign": {"agree": 5, "disagree": 0}, "on_each_pair's_order": {"agree": 9, "disagree": 0, "too_close_to_tell": 1}, "mean_difference": -2.2, "mean_absolute_difference_as_percent_of_the_mean_size": 3.0, "mean_absolute_difference_in_changes_between_members_as_percent_of_their_mean_size": 15.5}, "LDA against HSE06": {"on_each_member's_sign": {"agree": 5, "disagree": 0}, "on_each_pair's_order": {"agree": 8, "disagree": 1, "too_close_to_tell": 1}, "mean_difference": 5.2, "mean_absolute_difference_as_percent_of_the_mean_size": 6.2, "mean_absolute_difference_in_changes_between_members_as_percent_of_their_mean_size": 52.2}, "PBEsol against HSE06": {"on_each_member's_sign": {"agree": 4, "disagree": 0}, "on_each_pair's_order": {"agree": 6, "disagree": 0}, "mean_difference": -2.25, "mean_absolute_difference_as_percent_of_the_mean_size": 8.0, "mean_absolute_difference_in_changes_between_members_as_percent_of_their_mean_size": 52.9}}}]}